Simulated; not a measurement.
{"defect": "a dangling bond on N, backed by three Ga", "passivant": "O in place of the N", "place": "1.3 Å into the GaN from interface 2, the N face, (000-1), of GaN under Al₂SiO₅", "stack": "Al₂SiO₅ on GaN(0001)", "series": ["one dangling bond's passivants (at H168, a dangling bond on N, backed by three Ga) in a stack of Al₂SiO₅ on GaN(0001), by the passivant", "O in place of the N on the dangling bonds in a stack of Al₂SiO₅ on GaN(0001)"], "model": "The clean cell has 275 atoms and is 11.5 × 11.5 Å in the plane. It repeats 13 Å of GaN and 11 Å of amorphous Al₂SiO₅, with no vacuum. The cell is a periodic stack of 13 Å of GaN(0001), at its own r²SCAN lattice in the plane, and 11 Å of amorphous Al₂SiO₅, of about 2.8 g/cm³. The channel's two faces have 14 Ga–O, 7 N–Al, 5 N–Si, 3 N–H and 1 Ga–H bonds. The film has just enough oxygen to close every shell. The learned potentials NEP89 and PET-MAD melted the film and cooled it over about 110 ps, with restraints that kept the faces' chosen bonds, the layers and a small dipole, and kept it from crystallising. It was chosen from several such quenches for a clean gap and a weak field in the channel, in r²SCAN. r²SCAN made and undid 12 defects in it, to let it settle, and relaxed its atoms and its period. A real interface has many local structures, and this is only one model.", "method": "Plane-wave PAW DFT in our DFT code, with waves that fade out about a cutoff of 510 eV and end at 561, the one k-point (¼, ¼, ¼) and 0.01 eV of Gaussian smearing. The meta-GGA r²SCAN and the screened hybrid HSE06 each relaxed all the atoms, at a fixed lattice. The learned potential PET-MAD, which knows no charge, relaxed 12 starts of the bare defect and 17 with the passivant, and proposed their forms. Rough neutral single points, and then the relaxed states' orbitals, suggested which charges could be stable with the Fermi level between about -0.9 and 4.8 eV on HSE06's scale below. No charge past ±4 was tried, nor past ±2 in a cell that differs from the clean one only by an O atom or an added H. r²SCAN relaxed the likeliest forms, and any that were built by rule, with the charge +1, 0 or −1 when bare and +2, +1 or 0 with the passivant. HSE06 relaxed the lowest of them, and further starts. Each charge's lowest state was then solved again with a free spin and a search for lower electronic states. A charge counts only if it stays at the defect, and its periodic images are removed by this study's own solution of Komsa and Pasquarello's model for layered dielectrics. The single points are only of the charges that HSE06 holds. So small a cell can't show a shallow level. A layer's band edges are calculated apart, in the same functional on a k-mesh, and lined up by the potential at its inner atoms. They are the bulk material's, and lack a thin layer's confinement, though a monolayer's are those of the lone sheet. A crystal's have r²SCAN's shift from spin–orbit coupling, which nothing else has, and a glass's lie in the tails of its bands. No energy has vibrations or temperature.", "known_errors": "Against 10 measured activation energies of H₂'s reaction with dangling bonds and of the H's loss, with zero-point terms, HSE06 was 0.35 eV off on average (16% of their size). That missed our marks, but beat predicting no change between like cases. The others' mean misses were: HISS 0.36 eV (17%), r²SCAN 0.39 eV (18%). At the Si and Ge of a channel, its barriers counted from H₂ in the gas were on average 0.33 eV too low (21%), and its energies to free an H atom 0.48 eV too high (18%). Some of the measured barriers count from H₂ dissolved in the oxide, which could move that first error by 0.1 eV (6%) either way. Those are all in Si, SiGe, SiC or SiO₂, and no other material's, passivant's or step's energy was checked. r²SCAN's anharmonic X–H stretches were on average 2.6% from 12 measured ones, some of them on free surfaces. That failed our check, as it did no better between like cases than predicting no change. Against 10 measured levels of dangling bonds at Si and SiC under SiO₂, HSE06 was 0.58 eV off on average (28% of the gap). That failed our check, as it did no better between like cases than predicting no change. On Si its +1/0 levels were on average 0.31 eV too low (28%), and its 0/−1 levels 0.13 eV too high (12%). On SiC those of a C adatom over a second-layer C, which may not be the measured centre, were 2.01 eV too high (62%). On the hollow site, which was tried afterwards, its +1/0 level was 0.43 eV too low (13%), and its 0/−1 level 0.92 eV too high (28%). Against 46 measured levels of main-group defects in bulk crystals, placed in the middle of such stacks' channels, HSE06 gave a value for 43, and was 0.13 eV off on average (7% of the gap). That missed our marks, but beat predicting no change between like cases. Against 24 measured levels of transition metals placed likewise, HSE06 was 0.18 eV off on average (13% of the gap). That passed our check. Against 9 measured levels in insulators, which are less surely assigned, HSE06 gave a value for 7, and was 0.54 eV off on average (8% of the insulator's calculated gap), mostly too low. That missed our marks, but beat predicting no change between like cases. Against 36 measured valence offsets at insulators, HSE06 was 0.73 eV off on average (36% of their size), mostly too low. That missed our marks, but beat predicting no change between like cases. HSE06's isotropic hyperfine couplings were a median of 22% from 9 measured ones. That missed our marks, but beat predicting no change between like cases. A 4×4 k-mesh moved r²SCAN's formation energies of seven defects by up to 0.03 eV (about 1%) in a stack on Si that is 12 Å wide, and a Si vacancy's by 0.18 eV (about 5%) in one of 11 Å. The search for forms had one round unless the method says two, and it can miss a lower one, above all in a glass. After one round, a harder search put some charge over 0.1 eV lower in r²SCAN in 18 of 70 random defects, by 0.55 eV on average (19% of those formation energies) and up to 1.3. After two, a third round did so in 8 of 50 others, by 0.47 eV on average (23% of those formation energies) and up to 1.0. A state with fewer than two unpaired electrons had our DFT code's light search for lower electronic states, and its standard one lowered none of 180 such states. In 139 defects, VASP's r²SCAN levels on the same structures differed by 0.02 eV on average (0.8% of the first layer's HSE06 gap). In 73 cases drawn at random, a wider search from another seed found a passivated form over 0.1 eV lower in r²SCAN for 21, by up to 3.44 eV (74% of its binding energy). In 69 cases, VASP's r²SCAN binding energy on the same structures differed by 0.03 eV on average (0.5%).", "notes": ["With the passivant: None of the other charges that were tried gave HSE06 a deep level in that range. This cell can't show a shallow level."], "conventions": "Edges, levels and orbitals count from each functional's own valence edge of GaN, where that layer comes nearest to the bare defect. A built-in field makes that edge vary with depth, which moves any energy that changes the charge. A binding energy is what it takes to remove the passivant, and a reaction energy is negative where passivation gives energy off. An energy at an edge or at mid-gap has the Fermi level there in GaN, and each defect in its lowest held charge. Atoms keep their numbers in the clean stack, added ones follow those, and z runs across the layers. Each near atom is at its periodic image nearest the defect, so a bond may cross the cell's edge. An IAO charge is an atom's charge in our DFT code's intrinsic atomic orbitals.", "band_edges_eV": {"HSE06": {"GaN": {"valence": 0.0, "conduction": 3.21}, "amorphous Al₂SiO₅": {"valence": -0.95, "conduction": 4.77}}, "HISS": {"GaN": {"valence": 0.0, "conduction": 4.06}, "amorphous Al₂SiO₅": {"valence": -1.19, "conduction": 5.57}}, "TASK": {"GaN": {"valence": 0.0, "conduction": 3.11}, "amorphous Al₂SiO₅": {"valence": -0.77, "conduction": 5.75}}, "r²SCAN": {"GaN": {"valence": 0.0, "conduction": 2.36}, "amorphous Al₂SiO₅": {"valence": -0.7, "conduction": 3.91}}, "G₀W₀ from HSE06, in the bulk crystal, on HSE06's scale, with no like correction to the defect's levels": {"known_error": "G₀W₀'s edges aren't shown to be better than the hybrids'. It has no vertex terms or vibrations, its gap of Si is 1.41 eV, or 26% over the 1.12 measured at room temperature, and a start from r²SCAN made seven crystals' gaps 6 to 15% narrower.", "GaN": {"valence": -0.8, "conduction": 3.11}}}, "reaction_energy_at_mid-gap_eV": {"exchanging atoms with O₂ molecules and N₂ molecules": {"HSE06": -4.17, "HISS": -4.23, "r²SCAN": -3.99}}, "effect on the gap of GaN": {"bare, it has a deep level in the gap; with the passivant, it is neutral across the gap": ["HSE06", "HISS", "r²SCAN"]}, "lowest_held_charges_as_the_Fermi_level_rises_through_that_gap": {"bare": {"HSE06": ["0", "−1"], "HISS": ["0", "−1"], "TASK": ["0", "−1"], "r²SCAN": ["0", "−1"]}, "passivated": {"HSE06": ["0"], "HISS": ["0"], "r²SCAN": ["0"]}}, "charge_transition_levels_eV": {"bare": {"0/−1": {"HSE06": 1.34, "HISS": 1.78, "TASK": 0.78, "r²SCAN": 0.82}}, "passivated": "No deep level was found."}, "agreement_of_the_functionals": {"all_give_the_reaction_with_the_elements_one_sign": true, "all_give_one_effect_on_the_gap": true}, "bare_at_mid-gap_in_HSE06": [{"charge": "−1", "net_spin_moment_mu_B": 0, "atoms": [{"atom": "N15", "bonds_angstrom": {"Ga24": 1.853, "Ga16": 1.854, "Ga30": 1.86}, "bond_angles_degrees": [111.2, 114.0, 114.0], "iao_charge": -0.92, "iao_charge_in_the_clean_stack": -0.82}], "largest_move_of_a_host_atom_angstrom": {"within 5 Å": 0.1, "beyond": 0.05}, "localised_orbitals": [{"eV": 0.83, "spin": "both", "filling": 1.0, "share_on_the_near_atoms": 0.9, "largest_shares": {"N15": 0.63}}], "included_correction_for_periodic_images_eV": 0.12}], "passivated_in_HSE06": [{"charge": "0", "net_spin_moment_mu_B": 0, "atoms": [{"atom": "O276", "bonds_angstrom": {"Ga16": 1.902, "Ga24": 1.907, "Ga30": 1.909}, "bond_angles_degrees": [113.1, 116.2, 116.3], "iao_charge": -0.74}], "new_bonds_angstrom": {"Ga16–O276": 1.9, "Ga24–O276": 1.91, "Ga30–O276": 1.91}, "largest_move_of_a_host_atom_angstrom": {"within 5 Å": 0.03, "beyond": 0.02}, "included_correction_for_periodic_images_eV": 0.0, "near_atoms_angstrom": {"O276": [0.0, 0.0, 0.0], "Ga16": [1.76, 0.5, 0.51], "Ga24": [-1.36, 1.31, 0.26], "Ga30": [-0.44, -1.79, 0.5], "N39": [-1.36, 1.28, 2.25], "Ga60": [-0.04, 0.02, 2.98], "N45": [-0.44, -1.78, 2.41], "N31": [1.76, 0.5, 2.42], "N1": [2.1, 2.24, -0.17], "N12": [-2.14, -2.26, -0.18], "O213": [-1.86, -0.47, -2.45], "N14": [0.9, -3.01, -0.17], "N5": [3.07, -0.74, -0.19], "N10": [-0.86, 3.07, -0.36], "N6": [-3.14, 0.81, -0.53], "O268": [1.83, -1.67, -2.34], "Al194": [1.97, 2.14, -2.03]}}], "charges_tried_and_not_held_with_the_passivant": {"HSE06": {"+2": "the charge or a change of bonds went elsewhere in the stack", "+1": "an electron lay in the stack's own empty states, wholly or in part"}, "r²SCAN": {"+2": "a hole lay in the stack's own filled states, wholly or in part", "+1": "the charge or a change of bonds went elsewhere in the stack"}}, "run_times": ["r²SCAN relaxation in our DFT code, 5 runs (274 to 275 atoms): 123 to 619 s each on 16 vCPUs (AMD EPYC, AMD EPYC 9755, Intel Xeon).", "search of the defect's forms with the learned potential PET-MAD, 2 runs (274 atoms): 164 to 196 s each on 16 vCPUs (AMD EPYC, Intel Xeon).", "r²SCAN single point with a search for lower states in our DFT code, 4 runs (274 to 275 atoms): 134 to 1,845 s each on 16 vCPUs (AMD EPYC, Intel Xeon, Intel Xeon 6975P-C).", "r²SCAN rough single points on the proposed forms in our DFT code, 3 runs (274 atoms): 82 to 170 s each on 16 vCPUs (AMD EPYC 9755, Intel Xeon 6975P-C).", "HSE06 relaxation in our DFT code, 3 runs (274 to 275 atoms): 426 to 1,466 s each on 16 vCPUs (AMD EPYC, Intel Xeon).", "HSE06 single point with a search for lower states in our DFT code (275 atoms): 43 s on one H200.", "HSE06 relaxation in our DFT code (274 atoms): 969 s on 32 vCPUs (AMD EPYC 9755).", "HSE06 single point with a search for lower states in our DFT code, 3 runs (274 atoms): 1,404 to 2,091 s each on 32 vCPUs (AMD EPYC 9755).", "HISS single point with a search for lower states in our DFT code, 2 runs (274 atoms): 1,103 to 1,142 s each on 32 vCPUs (Intel Xeon).", "HISS single point with a search for lower states in our DFT code, 2 runs (274 to 275 atoms): 54 to 75 s each on one H100.", "TASK single point with a search for lower states in our DFT code, 3 runs (274 to 275 atoms): 131 to 450 s each on 16 vCPUs (AMD EPYC, Intel Xeon).", "r²SCAN relaxation in our DFT code, 4 runs (274 atoms): 11 to 39 s each on one H100.", "r²SCAN single point with a search for lower states in our DFT code (274 atoms): 13 s on one H100.", "HSE06 relaxation in our DFT code, 3 runs (274 atoms): 18 to 97 s each on one H100.", "HSE06 single point with a search for lower states in our DFT code (274 atoms): 42 s on one H100."]}